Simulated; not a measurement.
{"formula": "MnBr2", "space_group": "P-3m1", "property": "lattice thermal conductivity", "of": {"temperature_K": 600}, "method": {"name": "the phonons' Boltzmann equation with three-phonon, four-phonon and isotope scattering but none by spins, and wave-like tunnelling between branches, on forces from r²SCAN+U+rVV10", "program": "The DFT code, phono3py 4.13 and FourPhonon 1.3, with our own scripts for the force constants", "known_error": "In our tests near 300 K, some in PBEsol, crystals that were too anharmonic for this method or had imaginary modes came out at 0.3 to 4 times the measured value."}, "notes": ["The forces are those of the antiferromagnetic state that was calculated, at 0 K. Heat that the spins carry is left out, and so is their scattering of phonons. That scattering would lower the lattice's part, above all where the spins are disordered. In our test at 300 K, MnF₂, MnO and MnTe, and NiO and Fe₂O₃ with a U, came out at 0.7 to 1.4 times their measured conductivities, but Cr₂O₃ at 3.4 times.", "Wavevectors q are in the reciprocal axes of the conventional cell.", "The remaining notes are on the crystal's structure and ground state.", "In our tests on five chlorides and bromides, the gap in r²SCAN with a U was up to 1.5 eV too narrow.", "r²SCAN+U+rVV10 can choose the wrong magnetic order, or give one to a crystal that really has none."], "caution": "Some of these results are doubtful; see the notes after them.", "structure": {"cell": {"a": 3.861, "c": 6.243}, "sites": [["Mn", "1a", 0, 0, 0], ["Br", "2d", "1/3", "2/3", 0.243]], "relaxed_in": "r²SCAN+U+rVV10 (U = 1.7 eV on Mn)", "starting_structure": "a calculated one from the Materials Project"}, "values": {"conductivity_W_per_m_K": null}, "ground_state": {"method": "r²SCAN+U+rVV10", "program": "dft", "energy_above_hull_meV_per_atom": 0, "magnetic_order": "antiferromagnetic"}, "notes_on_the_results": {"notes": ["The conductivity isn't settled, since in displacements as large as thermal motion's at 600 K the cubic forces are 31.4% of the harmonic ones, and we trust force constants of the lattice at rest only up to 30%. The fitted force constants give no imaginary phonon.", "Its phonons' widths are on average 8.3% of their frequencies, where we trust this perturbation theory only up to 8%. The solution itself came to 1.33 W/(m K), as a mean over directions. That and the figures below may be far off, and count as no values. In our tests, crystals that were too anharmonic mostly came out at 0.4 to 0.9 times their measured conductivities, but CuI at 4 times. The force constants were fitted to the forces in 92 randomly displaced supercells, with Born charges found by perturbation theory with PBEsol+U, on the crystal as relaxed in that, with a U of 3.9 eV on Mn.", "By direction, the solution came to 1.81 W/(m K) in the plane of a and b, and 0.37 along c. Across weak bonds the value is the least sure: in three layered crystals, other random supercells moved it by 11 to 24%, and the ratio of the best direction to the worst by up to 37%.", "The heat capacity is 1.53 MJ/(m³ K). In displacements as large as classical thermal motion's, the cubic forces are 31% of the harmonic ones. The strongest bonds set that figure, which says little of a loosely held atom. Over all the modes, most of which carry little heat, the phonons' widths are on average 8.3% of their frequencies. Four-phonon collisions make 16% of the scattering of those that carry the heat.", "Half of the heat is carried by phonons below 48 cm⁻¹, and nine tenths below 100, in a spectrum that reaches 238. Half is carried by free paths of over 5.7 nm, in modes that hold 4.4% of the heat capacity. Half is carried by phonons that are faster than 1.9 km/s, and half by those that live longer than 2.6 ps. These medians follow whichever modes still carry the heat, so more scattering can raise them. Those figures are of the mean over directions. In the worst one, half of the heat is carried by modes that hold 0.25% of the heat capacity, and the carriers' velocities have a median component that way of 1.2 km/s, and their lifetimes a median of 9.9 ps. In the best, those are 2.9%, 1.6 km/s and 2.4 ps.", "By frequency, in steps of 20 cm⁻¹ from zero, the shares of the heat are 18, 24, 17, 20, 11, 4, 1 and 1%, with 4% above 160. By branch, counted from the lowest at each wavevector, the first 6 carry 21, 35, 34, 3, 3 and 0%, and the other 3 together 5%.", "These are the 8 modes with the largest shares of the heat on this mesh of 5,733 wavevectors, each with its number of equivalent wavevectors, its frequency, speed and lifetime, and their joint share: branch 3 at q = (1/21, 0, 0), ×6, 18 cm⁻¹, 3.7 km/s, 24 ps, 2.9%; branch 3 at q = (1/21, 0, 1/13), ×6, 18 cm⁻¹, 3.4 km/s, 26 ps, 2.2%; branch 2 at q = (1/21, 0, 0), ×6, 10 cm⁻¹, 2.1 km/s, 39 ps, 1.5%; branch 3 at q = (0, 0, 1/13), ×2, 10 cm⁻¹, 2.3 km/s, 77 ps, 1.1%; branch 2 at q = (0, 1/21, 1/13), ×6, 11 cm⁻¹, 1.9 km/s, 40 ps, 1.1%; branch 3 at q = (1/21, 1/21, 1/13), ×12, 31 cm⁻¹, 3.5 km/s, 7.3 ps, 1.0%; branch 3 at q = (0, 1/21, 1/13), ×6, 19 cm⁻¹, 3.5 km/s, 10 ps, 0.9%; branch 1 at q = (0, 1/21, 1/13), ×6, 10 cm⁻¹, 1.8 km/s, 33 ps, 0.8%. The modes nearest Γ also stand for the longer waves that the mesh misses, so their shares, and those of the lowest frequencies, depend on the mesh. The four-phonon rates are sampled at random, so the lifetime and share of a mode that is scattered mostly that way can be far off.", "It would be 20% higher without four-phonon scattering, the same with one isotope of each element, and 5% lower by relaxation times, which treat every collision as resisting the flow. Tunnelling between modes gives 9% of it, or 0.13 W/(m K), which is left out of the shares of the heat above. Our own correction for the longest sound waves, which phono3py's mesh samples poorly, gives 5% of the conductivity. In grains of 100 nm, whose walls scatter every phonon, it is 1.18 W/(m K), or 89% as much. That includes 0.13 W/(m K) of tunnelling, which was calculated again with the walls' scattering added to the modes' widths. Of the heat in those grains, tunnelling aside, half is carried below 54 cm⁻¹ and nine tenths below 105, and the lowest three branches carry 87%. With tunnelling, the conductivity within such a grain is 1.62 W/(m K) along a, 1.62 along b and 0.30 along c. Tunnelling isn't calculated again for the mean values without four-phonon scattering and with one isotope of each element, but is held at 0.13 W/(m K).", "By the fitted force constants, the lowest optical mode at Γ is 92 cm⁻¹, moving the atoms mostly perpendicular to c, with 100% of its kinetic energy on Br; and the lowest mode of the waves that double the cell, at A, is 21 cm⁻¹, moving the atoms mostly perpendicular to c, with 73% of its kinetic energy on Br and 27% on Mn. Under 40 cm⁻¹ the fit can be off by tens of cm⁻¹, and can hide a weak instability. A mode can be low because its atoms are heavy, so these shares needn't show which atom is held most loosely.", "At 600 K its phonons are strongly damped. Heat then also shifts their frequencies, which is left out, and can change the value by a third or more.", "A separate calculation of its harmonic spectrum, by frozen waves, found no imaginary mode at its own wavevectors."]}, "run_times": {"this_property": ["Drawing of randomly displaced supercells: 1 s on 4 vCPUs (Intel Xeon).", "r²SCAN+U+rVV10 single point, 58 runs (spin-polarised): from 6 s (30 atoms, 4 k-points) to 18 s (30 atoms, 10 k-points) on 16 vCPUs (AMD EPYC), summing to 9.3 min.", "r²SCAN+U+rVV10 single point, 38 runs (spin-polarised): from 9 s to 18 s (both of those: 24 atoms, 4 k-points) on 4 vCPUs (AMD EPYC), summing to 9.6 min.", "PBEsol+U single point (6 atoms, 72 k-points, spin-polarised): 7 s on 4 vCPUs (AMD EPYC).", "PBEsol+U relaxation (6 atoms, 72 k-points, spin-polarised, 7 steps): 13 s on 4 vCPUs (AMD EPYC).", "PBEsol+U relaxation (6 atoms, 300 k-points, spin-polarised, 3 steps): 7 s on 16 vCPUs (AMD EPYC).", "PBEsol+U single point with band energies, 2 runs (6 atoms, 300 k-points, spin-polarised): 9 s (bands at 12 k-points) and 16 s (bands at 55 k-points) on 4 vCPUs (AMD EPYC).", "PBEsol+U DFPT permittivity and Born charges with their ground state (6 atoms, 72 k-points, 72-point k-mesh for the field's response in a reduced basis, 200-point k-mesh for the sum of the electric susceptibility, spin-polarised): 84 s on 4 vCPUs (AMD EPYC).", "phono3py and FourPhonon, phonon Boltzmann transport with three-phonon scattering and randomly sampled four-phonon processes, after a fit of force constants to given forces (3 atoms, 5,733 three-phonon q-points): 5.0 min on 16 vCPUs (Intel Xeon).", "Together these used 4.6 vCPU-hours."]}}